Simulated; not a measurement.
{"material": "amorphous Al₉₁Zr₉ oxynitride with 41% N", "nominal_atomic_percent": {"Al": 39.87, "N": 23.03, "O": 33.15, "Zr": 3.94}, "how_its_cells_were_made": "The learned potential PET-MAD-S 1.6 cooled 6 melts of about 101 atoms (starting temperature 3500 to 4200 K) at 76 to 240 K/ps, with its pressure corrected to DFT's, to 45% of their starting temperature, and then to 300 K in a few ps. VASP, in r²SCAN+rVV10 without spin, then relaxed each glass's atoms and volume at 0 K. Springs kept the hot anions from pairing. So fast a quench leaves more disorder than a real glass has, and the composition may really crystallise or unmix.", "cell": "Number 6 of 6. One cell's values scatter about the glass's.", "atoms_in_the_cell": {"Al": 42, "N": 24, "O": 35, "Zr": 4}, "structure": {"method": "A learned potential's quench, last relaxed in r²SCAN+rVV10 by our DFT code.", "cubic_cell_side_angstrom": 10.532, "positions_angstrom": {"Al": [[2.16, 5.83, 3.56], [6.81, 0.5, 3.7], [5.88, 4.36, 5.73], [8.77, 8.52, 6.02], [10.44, 3.16, 7.45], [0.06, 5.95, 1.22], [6.48, 4.62, 9.04], [5.59, 2.1, 8.23], [8.22, 1.05, 6.53], [3.47, 8.49, 1.83], [1.25, 3.05, 2.14], [5.65, 9.96, 6.27], [3.34, 8.38, 5.04], [0.66, 8.45, 1.62], [2.68, 9.2, 7.89], [9.85, 1.76, 4.27], [2.07, 0.17, 3.3], [1.58, 3.46, 10.15], [1.8, 3.43, 5.25], [8.18, 2.75, 9.29], [10.28, 7.35, 3.85], [8.78, 5.92, 8.21], [9.68, 0.71, 9.34], [6.9, 9.99, 8.77], [4.01, 3.74, 2.98], [7.97, 8.0, 2.38], [6.18, 2.67, 1.03], [4.21, 1.69, 4.65], [7.02, 7.29, 10.03], [7.32, 5.41, 1.56], [7.31, 6.22, 4.5], [6.41, 10.03, 1.33], [2.74, 6.7, 9.46], [0.71, 9.99, 5.57], [9.53, 4.52, 5.49], [9.29, 3.12, 1.34], [4.66, 9.13, 10.17], [7.22, 3.2, 3.8], [1.98, 0.2, 0.19], [2.37, 1.51, 7.51], [5.06, 6.66, 3.54], [4.34, 5.5, 0.65]], "N": [[5.53, 3.86, 7.46], [8.0, 1.6, 4.61], [6.41, 2.77, 9.73], [0.31, 4.15, 0.86], [0.46, 10.17, 9.91], [0.01, 2.92, 5.53], [2.01, 9.68, 1.77], [7.75, 4.51, 5.02], [5.56, 6.18, 5.28], [1.4, 2.77, 8.44], [6.69, 6.59, 2.82], [5.29, 3.22, 4.29], [2.87, 4.85, 9.99], [7.59, 3.6, 1.97], [1.09, 6.86, 2.56], [10.01, 4.97, 7.24], [6.17, 5.7, 0.06], [3.75, 7.43, 0.3], [1.65, 7.68, 8.2], [6.5, 0.66, 7.37], [2.23, 4.73, 6.48], [9.1, 1.92, 7.94], [2.19, 3.94, 3.49], [4.16, 8.89, 6.67]], "O": [[7.15, 9.52, 2.98], [3.87, 1.91, 8.3], [7.0, 6.13, 7.95], [5.96, 8.39, 8.98], [5.36, 0.33, 4.77], [4.02, 6.28, 8.17], [3.22, 9.95, 9.45], [6.95, 8.71, 6.33], [8.32, 4.47, 9.23], [0.48, 0.48, 4.12], [10.2, 2.42, 2.68], [8.61, 9.84, 8.93], [8.72, 7.05, 9.62], [9.09, 1.91, 0.05], [8.91, 6.21, 1.71], [9.37, 10.22, 6.12], [9.45, 7.5, 7.3], [4.7, 3.64, 1.37], [4.14, 8.14, 3.47], [0.26, 8.28, 5.32], [2.9, 2.07, 5.84], [7.28, 8.5, 0.77], [3.22, 1.49, 3.22], [6.37, 1.19, 2.08], [1.62, 10.46, 7.12], [6.03, 0.01, 10.15], [4.72, 9.6, 1.37], [3.9, 5.63, 2.66], [9.7, 8.59, 2.56], [2.51, 6.83, 5.01], [1.9, 2.0, 0.74], [8.54, 7.47, 4.57], [2.38, 9.75, 4.73], [0.53, 7.36, 0.16], [0.01, 5.73, 4.67]], "Zr": [[0.97, 6.42, 6.54], [5.45, 7.15, 7.12], [10.26, 8.38, 9.12], [3.39, 4.16, 7.97]]}}, "density": {"method": "The volume that VASP's r²SCAN+rVV10 gave after the learned potential's quench.", "known_error": "It was 4% from the measured density (root mean square) in 45 oxide glasses and dense films.", "g_per_cm3": 3.4}, "thermal_conductivity": {"method": "Calculated by the harmonic theory of Allen and Feldman, in r²SCAN+rVV10 without spin, by our plane-wave PAW DFT code. That relaxed the cell's atoms again at its volume, to 0.003 eV/Å, and found its force constants by perturbation theory, at 500 eV and Γ. They were interpolated to 4×4×4 wavevectors, with the long-ranged forces of the Born charges. A mode's diffusivity sums its couplings to the others by the heat flux, and we gave that sum's delta function a Gaussian's standard deviation of 1.5 meV, which is four spacings of the lower half of the modes. The modes have Bose–Einstein statistics, and the structure is frozen at every temperature. Anharmonicity, the long free paths of sound waves, any electrons' heat and a film's interfaces are left out.", "known_error": "It usually reads low, and it failed its check on films. For about 55 bulk oxide glasses at room temperature, it gave a median 0.8 of the measured value, and 0.65 to 1.1 for eight in ten. About a quarter of those were measured as diffusivities, which we multiplied by our own heat capacities. For 19 oxide and nitride films the median was 0.8 too, but that range was 0.5 to 1.6, and it predicted the changes between one laboratory's films no better than assuming none. In–Zn and In–Ga–Zn oxides read 0.45 to 0.75, and no oxide of Hf or Zr could be checked. Other temperatures are nearly unchecked, and the cold values can be much lower still, as Si₃N₄'s was at 100 K.", "cautions": ["Some of these results are doubtful; see the notes after them."], "at_300_k_w_per_m_k": 1.41, "along_x_y_and_z_at_300_k_w_per_m_k": [1.41, 1.45, 1.36], "by_temperature_w_per_m_k": {"100 K": 0.524, "150 K": 0.845, "200 K": 1.09, "250 K": 1.27, "300 K": 1.41, "400 K": 1.58, "500 K": 1.67, "600 K": 1.73}, "notes_on_the_results": {"cautions": ["In this cell, halving or doubling the Gaussian changes the value at 100 K by 12%."]}}, "dielectric_response": {"method": "Perturbation theory in r²SCAN+rVV10 by our DFT code, on a shifted 2×2×2 mesh, with the ions' part from the harmonic modes at Γ. One soft mode can dominate that part in a cell.", "known_error": "These weren't themselves checked against measurements. In 356 oxide cells both constants were a median 2% above those of a method in VASP, whose static constant erred by about 25% against measured oxides. That one was 1.6 to 1.8 times too high for five of nine films with much La or Zr, and only 0.4 to 0.6 of the four highest measured constants, those of Nb₂O₅, SrTa₂O₆, LaLuO₃ and a bismuth borate.", "electronic_dielectric_constant": 3.68, "static_dielectric_constant": 10.2, "mean_born_charges_e": {"Al": 2.7, "N": -2.4, "O": -2.08, "Zr": 4.29}}, "notes_on_the_results": {"remarks": ["1 of the 6 melts showed Bragg peaks at first, and ended amorphous only when cooled again, faster."]}, "run_times": ["r²SCAN+rVV10 relaxation, perturbation theory with a field and Allen–Feldman sums in our DFT code (105 atoms): 382 s on 16 vCPUs (AMD EPYC)."]}